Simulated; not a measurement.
{"property": "formation energy and charge levels of a defect in a 2D semiconductor or insulator", "host": "monolayer WSe₂ (2H)", "formula": "WSe2", "defect": "N on a site of Se beside a vacancy on a site of Se in the same plane of atoms", "symbol": "N_Se–v_Se", "series": ["Atoms on a site of Se, beside a vacancy on a site of Se in the same plane of atoms, in monolayer WSe₂, with what is put in changing", "Monolayers with N on the site of an anion beside a vacancy on the site of an anion in the same plane of atoms, with the host changing"], "method": "Plane-wave PAW DFT in our DFT code, on a free-standing monolayer that repeats only in its plane, with no symmetry and no vibrations. r²SCAN+rVV10 made 63 rough relaxations in a cell of 48 sites at one k-point, from different sites, remade bonds, random moves and net spins, and from the lowest neutral shapes among 120 relaxations in the learned potential PET-MAD and in another. r²SCAN+rVV10 relaxed the lowest few at each charge in the main cell of 108 sites at Γ, and HSE06, which has no dispersion here, relaxed the lowest few of those, and each charge's shape at the next. r²SCAN+rVV10 also tried HSE06's lowest. rev-vdW-DF2 relaxed only r²SCAN+rVV10's lowest, or failing that HSE06's. Each of these three functionals has its own lattice, which is held. Forces were brought under 0.025 eV/Å. The charges from −2 to +2 were tried. The screened hybrid is a single point on HSE06's structure. It is r²SCAN with a share of exact exchange that follows the sheet's calculated screening, from 6% at short range to 100% at long range. Spin–orbit coupling is only in the values that name it, which are single points with any moment along the normal. Each listed charge's lowest state in the main cell was tested by our DFT code's search for lower electronic states. A charged cell is corrected to a lone defect by our own form of the dielectric-slab correction (after Komsa and others, Phys. Rev. X 4, 031044), with r²SCAN+rVV10's static polarisabilities and the far atoms' potentials.", "lab_check_and_known_error": "This kind missed its lab check for levels, sites and ionisation energies, and passed it for the type of doping. The levels were measured by tunnelling in Mo and W dichalcogenides on substrates, while these sheets are free, and are themselves uncertain by 0.1 to 0.35 eV. With spin–orbit shifts added, HSE06's one-electron levels missed 21 measured depths by 0.30 eV on average (14% of the gap, against a mark of 10%), mostly by being shallower, and ordered 87% of clearly different pairs rightly. Its charge transition levels missed 12 by 0.29 eV (15%), the screened hybrid's by 0.27 (14%), and both ordered only 55% rightly. HSE06 had the measured type of doping in 24 of 26 cases, and the site, shape or spin in 10 of 14, some of them measured on thicker crystals, and two hosts' ionisation energies missed by 3% on average. Before doubtful measurements were set aside those were 25 of 29, 10 of 15 and, for three hosts, 6%. No formation energy was checked against a measurement. In r²SCAN+rVV10, and mostly in Mo and W dichalcogenides, a cell about twice as large moved formation energies and levels by 0.02 eV on average (under 1% of the mean energy or gap), though a shallow carrier's can move by 0.2. In that functional VASP repeated 49 formation energies to 0.02 eV on average (0.7% of their mean size), and 99 levels to under 0.01 eV (0.3% of the gap). In 59 cases from across this kind, a search with three times the starts found an HSE06 state that was over 0.1 eV lower (4% of a typical gap) at 10 of 195 charges, by up to 0.85 eV, though at none in a Mo or W dichalcogenide.", "definitions": "A defect counts as named while its guests stay near their sites and no other atom leaves its own by most of a bond. Other defects of the same atoms, such as swaps, weren't searched in full. Charge transition levels are thermodynamic, between the lowest shapes and spins found at each charge, and include the weakly screened energy of charging a sheet in vacuum. Of the band gaps, only the screened hybrid's and G₀W₀'s have that energy too, so a level just beyond another method's edge (a negative depth) can be inside a free sheet's gap. The screened hybrid's depths can be a few tenths of an eV too large, as its gap is mostly wider than G₀W₀'s and lacks spin–orbit coupling. A substrate or a dielectric would narrow the gap, and make donors and acceptors shallower. A carrier spreads over the cell if its mean weight on the outer half of the atoms is over 60% of that on all. A charge that is only such a carrier isn't counted, and a method that doesn't hold a charge has no value for its levels. A defect that is positive at mid-gap acts as a donor, and one that is negative as an acceptor, while a neutral one may still be a deep trap. There two charges are given where a level lies within 0.1 eV, and a neutral defect's spread carrier counts as given up. The screening length is 2π times the in-plane polarisability. One-electron levels are Kohn–Sham eigenvalues above that method's valence band, aligned by the far atoms with no charge correction. They're among the ten bands on either side of the last filled one, less those that spread over the cell. Without spin or spin–orbit coupling each holds two electrons. HSE06's solid reservoirs have r²SCAN+rVV10's cells, which are scaled to its own minimum unless they hold layers, chains or molecules. In a limit that is rich in one of the host's elements, the monolayer sets the other's, and no further compound is considered. A method in which the monolayer is unstable against its elements has no such limits. Heights count from the bent sheet, and nearest atoms are in Å from the defect's middle, with z along the normal. Moments are Hirshfeld's. A small v is a vacancy.", "notes": ["At the charge +2, r²SCAN+rVV10 didn't hold a further hole at the defect.", "In HSE06 the level to the charge -2 lies well inside the conduction band, and isn't listed.", "In the screened hybrid the charge +1 is stable over less than 0.15 eV, which is within the method's error."], "host_values": {"lattice_constants_Å": {"HSE06": [3.287], "r²SCAN+rVV10": [3.299], "rev-vdW-DF2": [3.304]}, "bonds_in_HSE06_Å": {"W–Se": [2.52]}, "band_gap_eV": {"HSE06": 2.08, "screened hybrid": 2.58, "r²SCAN+rVV10": 1.7, "rev-vdW-DF2": 1.6, "r²SCAN+rVV10 with spin–orbit coupling": 1.41, "G₀W₀ from r²SCAN, on HSE06's structure": 2.35}, "valence_band_from_the_vacuum_eV": {"HSE06": -5.47, "screened hybrid": -5.77, "r²SCAN+rVV10": -5.34, "rev-vdW-DF2": -5.31, "r²SCAN+rVV10 with spin–orbit coupling": -5.09}, "static_screening_length_in_r²SCAN+rVV10_Å": 44.1, "formation_energy_eV_per_formula_unit": {"HSE06": -1.94, "r²SCAN+rVV10": -1.62, "rev-vdW-DF2": -1.48}}, "formation_energy_when_neutral_eV": {"from N₂ gas and solid Se (P3_121)": {"HSE06": 4.48, "r²SCAN+rVV10": 4.0, "rev-vdW-DF2": 3.67}, "on the two limits": "They are lower bounds, since a guest's own compounds with the host's elements may form first, which can raise them by several eV.", "W-rich, with N from N₂ gas": {"HSE06": 2.53, "r²SCAN+rVV10": 2.38, "rev-vdW-DF2": 2.19}, "Se-rich, with N from N₂ gas": {"HSE06": 4.48, "r²SCAN+rVV10": 4.0, "rev-vdW-DF2": 3.67}}, "energy_to_part_it_into_its_two_neutral_defects_eV": {"HSE06": 0.04, "r²SCAN+rVV10": 0.05, "rev-vdW-DF2": 0.04}, "charge_with_the_Fermi_level_at_mid_gap": {"HSE06": "-1", "screened hybrid": "-1", "r²SCAN+rVV10": "-1", "rev-vdW-DF2": "-1"}, "charges_stable_within_the_gap": {"HSE06": [0, -1], "screened hybrid": [1, 0, -1]}, "charge_transition_levels": [{"transition": "(+1/0)", "from_the_vacuum_eV": {"HSE06": -5.65, "screened hybrid": -5.65, "r²SCAN+rVV10": -5.58, "rev-vdW-DF2": -5.57, "r²SCAN+rVV10 with spin–orbit coupling": -5.43}, "above_the_valence_band_eV": {"HSE06": -0.17, "screened hybrid": 0.12, "r²SCAN+rVV10": -0.24, "rev-vdW-DF2": -0.25, "r²SCAN+rVV10 with spin–orbit coupling": -0.34}, "below_the_conduction_band_eV": {"HSE06": 2.25, "screened hybrid": 2.46, "r²SCAN+rVV10": 1.94, "rev-vdW-DF2": 1.85, "r²SCAN+rVV10 with spin–orbit coupling": 1.75}}, {"transition": "(0/-1)", "from_the_vacuum_eV": {"HSE06": -4.74, "screened hybrid": -4.75, "r²SCAN+rVV10": -4.72, "rev-vdW-DF2": -4.74, "r²SCAN+rVV10 with spin–orbit coupling": -4.67}, "above_the_valence_band_eV": {"HSE06": 0.74, "screened hybrid": 1.02, "r²SCAN+rVV10": 0.62, "rev-vdW-DF2": 0.57, "r²SCAN+rVV10 with spin–orbit coupling": 0.41}, "below_the_conduction_band_eV": {"HSE06": 1.34, "screened hybrid": 1.56, "r²SCAN+rVV10": 1.08, "rev-vdW-DF2": 1.03, "r²SCAN+rVV10 with spin–orbit coupling": 1.0}}], "agreement_of_the_methods": "HSE06, r²SCAN+rVV10 and rev-vdW-DF2 agree on the sign of the formation energy from the elements, and span 0.81 eV, or 18% of the largest. HSE06, screened hybrid, r²SCAN+rVV10 and rev-vdW-DF2 agree on its charge at mid-gap. From the vacuum, the 4 functionals' (+1/0) levels span 0.08 eV, or 4% of HSE06's gap. From the vacuum, the 4 functionals' (0/-1) levels span 0.03 eV, or 1% of HSE06's gap.", "states": [{"charge": 1, "method": "HSE06", "net_spin_μB": 0, "structure": "One N lies 0.84 Å inwards and 0.10 Å sideways from a site of Se, with 3 W at 1.98 Å. A site of Se is empty, and around it W–W is 3.02, 3.06 and 3.18 Å, against 3.29 Å in the perfect sheet. The two sites are 3.29 Å apart, in one plane of atoms. The sheet bends by 0.1 Å across the cell.", "Bader_charges_e": ["N -1.29"], "one_electron_levels_in_the_gap_eV": {"HSE06": ["0.34: empty, 56% on W, 33% on Se, 11% on N", "1.69: empty, 68% on W, 29% on Se", "1.75: empty, 69% on W, 30% on Se"], "r²SCAN+rVV10 with spin–orbit coupling": ["0.05 (×2): empty", "1.10 (×2): empty", "1.27 (×2): empty"]}, "charge_correction_eV": 0.71, "nearest_atoms": ["N 0.79 -1.39 0.69", "W -0.66 -0.42 -0.25", "W 2.35 -0.56 -0.21", "W 0.88 -3.20 -0.13", "W -2.32 2.28 -0.17", "W 0.74 2.26 -0.20", "Se 0.83 -1.46 -2.05", "Se 2.29 1.30 1.52", "Se -2.25 -1.35 1.51", "Se -3.92 1.40 1.57", "Se 0.79 4.11 1.54", "Se 4.02 -1.43 1.54", "Se -2.37 4.13 1.55", "Se -0.75 -4.19 1.57", "Se 2.46 -4.23 1.56", "Se -0.80 1.40 -1.96", "W -2.44 -3.33 -0.06"]}, {"charge": 0, "method": "HSE06", "net_spin_μB": 1, "structure": "One N lies 0.81 Å inwards and 0.09 Å sideways from a site of Se, with 3 W at 1.98 (×2) and 2.02 Å. A site of Se is empty, and around it W–W is 3.04, 3.06 and 3.21 Å, against 3.29 Å in the perfect sheet. The two sites are 3.29 Å apart, in one plane of atoms. The sheet bends by 0.1 Å across the cell.", "largest_moments_μB": ["N 0.22", "W 0.16", "W 0.09", "W 0.08", "W 0.07", "W 0.05"], "Bader_charges_e": ["N -1.29"], "one_electron_levels_in_the_gap_eV": {"HSE06": ["0.02: up, filled, 65% on W, 30% on Se, 5% on N", "1.76: up, empty, 67% on W, 29% on Se", "1.83: up, empty, 70% on W, 29% on Se", "0.58: down, empty, 52% on W, 34% on Se, 15% on N", "1.82: down, empty, 67% on W, 30% on Se", "1.92: down, empty, 69% on W, 29% on Se"], "r²SCAN+rVV10 with spin–orbit coupling": ["0.12: empty", "1.10: empty", "1.15: empty", "1.28: empty", "1.33: empty"]}, "nearest_atoms": ["N 0.79 -1.39 0.72", "W -0.67 -0.47 -0.26", "W 2.34 -0.56 -0.20", "W 0.84 -3.21 -0.15", "W -2.32 2.28 -0.17", "W 0.72 2.26 -0.19", "Se 0.83 -1.47 -2.05", "Se 2.29 1.29 1.52", "Se -2.26 -1.34 1.51", "Se -3.93 1.39 1.57", "Se 0.78 4.10 1.55", "Se 4.00 -1.43 1.54", "Se -2.37 4.13 1.56", "Se -0.74 -4.20 1.57", "Se 2.44 -4.22 1.56", "Se -0.81 1.38 -1.95", "W -2.42 -3.32 -0.07"]}, {"charge": -1, "method": "HSE06", "net_spin_μB": 0, "structure": "One N lies 0.77 Å inwards and 0.09 Å sideways from a site of Se, with 3 W at 1.97, 1.99 and 2.03 Å. A site of Se is empty, and around it W–W is 3.01, 3.09 and 3.25 Å, against 3.29 Å in the perfect sheet. The two sites are 3.29 Å apart, in one plane of atoms. The sheet bends by 0.1 Å across the cell.", "Bader_charges_e": ["N -1.34"], "one_electron_levels_in_the_gap_eV": {"HSE06": ["0.24: filled, 55% on W, 33% on Se, 12% on N", "1.89: empty, 65% on W, 32% on Se", "2.01: empty, 73% on W, 26% on Se"], "r²SCAN+rVV10 with spin–orbit coupling": ["0.08 (×2): filled", "1.22 (×2): empty", "1.40 (×2): empty"]}, "charge_correction_eV": 0.76, "nearest_atoms": ["N 0.80 -1.39 0.75", "W -0.65 -0.52 -0.26", "W 2.34 -0.56 -0.21", "W 0.83 -3.20 -0.16", "W -2.31 2.28 -0.16", "W 0.71 2.25 -0.18", "Se 0.83 -1.48 -2.06", "Se 2.29 1.28 1.52", "Se -2.26 -1.34 1.50", "Se 0.78 4.09 1.56", "Se -3.93 1.39 1.57", "Se 3.98 -1.43 1.54", "Se -2.37 4.13 1.57", "Se -0.74 -4.19 1.57", "Se 2.42 -4.21 1.56", "Se -0.81 1.35 -1.94", "W -2.41 -3.32 -0.08"]}], "lowest_neutral_shapes_of_the_search": [{"method": "r²SCAN+rVV10, roughly, in the small cell", "above_the_lowest_eV": 0.0, "net_spin_μB": 1, "structure": "One N lies 0.78 Å inwards and 0.08 Å sideways from a site of Se, with 3 W at 1.98 (×2) and 2.03 Å. A site of Se is empty, and around it W–W is 3.06, 3.08 and 3.25 Å, against 3.30 Å in the perfect sheet. The two sites are 3.30 Å apart, in one plane of atoms."}, {"method": "r²SCAN+rVV10, roughly, in the small cell", "above_the_lowest_eV": 2.1, "net_spin_μB": 1, "structure": "One N lies 0.43 Å from the sheet's middle plane, bridging two atoms, with 3 W at 1.83, 2.01 and 2.14 Å. A site of Se is empty, and around it W–W is 3.01, 3.03 and 3.08 Å, against 3.30 Å in the perfect sheet. A site of Se is empty, and around it W–W is 3.26, 3.50 and 3.58 Å, against 3.30 Å in the perfect sheet. The two sites are 3.30 Å apart, in one plane of atoms."}], "run_times": ["r²SCAN+rVV10 single point in our DFT code (48 atoms): 18 s on 4 vCPUs (AMD EPYC).", "r²SCAN+rVV10 rough relaxations of the search, up to eight in turn, in our DFT code, 14 runs (47 atoms): 40 to 1,864 s each on 4 vCPUs (AMD EPYC, Intel Xeon).", "relaxations with a learned potential, and not DFT (47 atoms): 7 s on one shared H100.", "relaxations with the learned potential PET-MAD, and not DFT (47 atoms): 105 s on 16 vCPUs (AMD EPYC).", "r²SCAN+rVV10 single point in our DFT code, 6 runs (107 to 108 atoms): 43 to 193 s each on 16 vCPUs (AMD EPYC, Intel Xeon).", "r²SCAN+rVV10 relaxation in our DFT code, 5 runs (107 atoms): 87 to 559 s each on 16 vCPUs (AMD EPYC, Intel Xeon).", "HSE06 single point in our DFT code (108 atoms): 17 s on one H200.", "HSE06 relaxation in our DFT code, 3 runs (107 atoms): 13 to 21 s each on one H200.", "HSE06 relaxation in our DFT code (107 atoms): 28 s on one H100.", "HSE06 search for a lower electronic state in our DFT code, 3 runs (107 atoms): 54 to 68 s each on one H200.", "r²SCAN+rVV10 search for a lower electronic state in our DFT code, 4 runs (107 atoms): 525 to 1,036 s each on 16 vCPUs (Intel Xeon).", "screened hybrid single point in our DFT code (108 atoms): 36 s on one H200.", "screened hybrid single point with a search for a lower electronic state in our DFT code, 3 runs (107 atoms): 52 to 133 s each on one H200.", "rev-vdW-DF2 single point in our DFT code (108 atoms): 42 s on 16 vCPUs (AMD EPYC).", "rev-vdW-DF2 relaxation with a search for a lower electronic state in our DFT code, 4 runs (107 atoms): 183 to 247 s each on 16 vCPUs (AMD EPYC, Intel Xeon).", "r²SCAN+rVV10 spin–orbit single point in our DFT code (108 atoms): 15 s on one H200.", "r²SCAN+rVV10 spin–orbit single point with a search for a lower electronic state in our DFT code, 3 runs (107 atoms): 20 to 46 s each on one H200.", "HSE06 search for a lower electronic state in our DFT code (107 atoms): 67 s on one H100.", "screened hybrid single point with a search for a lower electronic state in our DFT code (107 atoms): 3,902 s on 32 vCPUs (AMD EPYC).", "r²SCAN+rVV10 spin–orbit single point with a search for a lower electronic state in our DFT code (107 atoms): 1,118 s on 32 vCPUs (AMD EPYC)."]}